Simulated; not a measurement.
{"title": "On HfF₄(100), one Hf atom takes 3 Br in exchange for the surface's halide", "sort": "ligand exchange", "process": "A model of a step in thermal atomic layer etching. Materials and reagents are varied systematically, so this pair needn't be a known or workable etch.", "surface": "HfF₄(100). The reacting atom is one of the top Hf atoms, chosen for its low coordination. It starts with 6 F as neighbours, of which 1 F is terminal.", "notation": "Each energy is that of its equation's right side less the left, so it's negative where energy is released. What isn't in square brackets is a gas.", "series": [{"series": "On fluorides and fluorinated surfaces, a metal atom takes 3 Br in exchange for the surface's halide", "what_changes": "the surface", "here": "HfF₄(100)"}, {"series": "On surfaces of HfF₄, a metal atom takes 3 Br in exchange for the surface's halide", "what_changes": "the face or the site", "here": "HfF₄(100)"}, {"series": "On HfF₄(100), one Hf atom takes 3 of an anionic ligand in exchange for the surface's halide", "what_changes": "the ligand", "here": "Br"}, {"series": "On HfF₄(100), one Hf atom takes one Br after another", "what_changes": "their number", "here": 3}], "method": {"slab": "The slab was cut from the crystal, at r²SCAN+rVV10's lattice, as a stoichiometric and nonpolar one whose ending the learned potential PET-MAD chose. Both its sides were relaxed in r²SCAN+rVV10 before its lowest atoms were held. For this record DFT relaxed all but the 54 held atoms of the slab's 160 (Hf₃₂F₁₂₈), in a periodic cell of 12.51 by 12.51 Å at 104° (1.52 nm²) that is 32.5 Å high.", "dft": "Plane-wave PAW DFT in our DFT code, with a cutoff of 570 eV (around which the plane waves fade out), the Γ point alone, Gaussian smearing of 0.02 eV and a dipole correction. Each gas is one molecule in a box, at the same cutoff. Structures were converged on r²SCAN+rVV10's own forces, to 0.03 eV/Å unless a doubt says otherwise, by our optimiser, in which a learned potential only chooses the next point. Each energy is then a single point with a search for lower electronic states, magnetic ones included. The values in HSE06-D3(BJ), rev-vdW-DF2, RPBE and ωB97M-V are such single points on r²SCAN+rVV10's structures, and not those methods' own minima or saddles. RPBE has no dispersion term, so can put a state that dispersion binds, as it does a large adsorbed molecule, far too high.", "search": "Each changed surface was searched with the potential PET-MAD-S 1.6, learned from r²SCAN without spin, with D3(BJ) added, in 432 to 576 relaxations from random starts, short hot dynamics, ligands placed anew and hops of anions. Only forms in which every ligand is whole and bonded to the reacting atom, and no other metal atom has moved by over 1.6 Å, were counted. Those counts include a deeper search, from new starts and with more moves of anions, for the surface with 2 Br on its Hf atom and 2 F fewer, the surface with 3 Br on its Hf atom and 3 F fewer and the surface without its Hf atom and 4 F. The vacancy was also searched without the limit on moves, which gained 0.1 eV at most. Molecules' shapes and spins were searched with the learned potential OrbMol-v2. DFT relaxed the lowest one or few of each, and its own lowest is given. A lower form may exist.", "crystal": "The bulk crystal is HfF₄ in the space group C2/c, relaxed in r²SCAN+rVV10, with a 3×3×4 mesh of k-points."}, "known_errors": ["This sort missed our check against the temperatures at which chlorosilanes and TiCl₄ begin to etch fluoride powders, which tests only an order. Over 17 cases, the energy of an atom's whole removal from one flat face in r²SCAN+rVV10 put 28 of 38 like pairs (74%) in the measured order, where the mark was 75% and chance gives 50%. Those cases rest on seven slabs, and no other ligand or sort of surface was tested.", "A search with twice the effort and another seed led DFT to a form of one of the changed surfaces over 0.1 eV lower in 11 of 46 repeated cases (by up to 1.33 eV). Those repeats were made without any deeper search. On halides, slabs with 1.5 to 2.1 times the atoms changed 12 cases' energies by 0.076 eV on average (2.1% of their mean size), and by at most 0.22. VASP, on the same structures and where it found the same total moments, changed 26 cases' energies by 0.035 eV on average (1.3% of their mean size), and by at most 0.18. A finer k-mesh changed 24 cases' energies by 0.007 eV on average (0.2% of their mean size), and by at most 0.08.", "With two or more ligands on the atom, one search alone can miss a far lower form. ", "Molecules and crystals passed our check of the changes between like cases, against measured or tabulated enthalpies, which include the vibrations that these energies lack. r²SCAN+rVV10's mean errors, with their shares of the enthalpies' mean size, were 0.17 eV (5%) for 19 sublimations of halides, 0.10 eV (9%) for 13 gaseous dimers and adducts, 0.31 eV (33%) for 9 gas reactions that each exchange two to four F for Cl (half of it from InF₃ alone) and 0.33 eV (35%) for 4 reactions that form gaseous acetylacetonates. In the first two groups its values mostly lie above the enthalpies. On r²SCAN+rVV10's structures the four shares were 4, 8, 50 and 52% in HSE06-D3(BJ); 11, 10, 39 and 46% in rev-vdW-DF2; 43, 42, 41 and 53% in RPBE; 4, 5, 35 and 24% in ωB97M-V.", "Energies are electronic ones, extrapolated to no smearing, with no zero-point, thermal or entropy terms and no spin–orbit coupling. They hold for this slab and coverage, and the slab's size wasn't varied for this case.", "These are differences between minima. No barrier was calculated, nor any decomposition of the ligands, and each gas is the one written molecule, though some would condense or form larger ones."], "values": [{"quantity": "energy to take up the last ligand from its acid", "definition": "[the surface with 2 Br on its Hf atom and 2 F fewer] + HBr → [the surface with 3 Br on its Hf atom and 3 F fewer] + HF", "eV": {"r²SCAN+rVV10": 0.66, "HSE06-D3(BJ)": 0.5, "rev-vdW-DF2": 0.67, "RPBE": 0.92, "ωB97M-V": 0.63}, "agreement": "The 4 methods with dispersion agree on the sign, and span 0.17 eV, or 26% of r²SCAN+rVV10's value. RPBE, without dispersion, has the same sign as r²SCAN+rVV10."}, {"quantity": "energy for the atom to leave with its ligands", "definition": "[the surface with 3 Br on its Hf atom and 3 F fewer] → [the surface without its Hf atom and 4 F] + HfFBr₃", "eV": {"r²SCAN+rVV10": 2.91, "HSE06-D3(BJ)": 2.66, "rev-vdW-DF2": 1.94, "RPBE": -0.59, "ωB97M-V": 3.05}, "agreement": "The 4 methods with dispersion agree on the sign, and span 1.11 eV, or 38% of r²SCAN+rVV10's value. RPBE, without dispersion, has the opposite sign to r²SCAN+rVV10."}, {"quantity": "energy for the atom to leave as its plain halide", "definition": "[the starting surface] → [the surface without its Hf atom and 4 F] + HfF₄", "eV": {"r²SCAN+rVV10": 3.65, "HSE06-D3(BJ)": 3.23, "rev-vdW-DF2": 2.69, "RPBE": 0.81, "ωB97M-V": 3.69}, "agreement": "The 4 methods with dispersion agree on the sign, and span 1.00 eV, or 27% of r²SCAN+rVV10's value. RPBE, without dispersion, has the same sign as r²SCAN+rVV10."}, {"quantity": "energy of the whole removal from this site", "definition": "[the starting surface] + 3 HBr → [the surface without its Hf atom and 4 F] + HfFBr₃ + 3 HF", "eV": {"r²SCAN+rVV10": 4.2, "HSE06-D3(BJ)": 3.55, "rev-vdW-DF2": 3.35, "RPBE": 1.49, "ωB97M-V": 4.25}, "agreement": "The 4 methods with dispersion agree on the sign, and span 0.90 eV, or 21% of r²SCAN+rVV10's value. RPBE, without dispersion, has the same sign as r²SCAN+rVV10."}, {"quantity": "energy of the whole removal from the bulk crystal", "definition": "[one Hf atom's share of the bulk crystal] + 3 HBr → HfFBr₃ + 3 HF", "eV": {"r²SCAN+rVV10": 3.28, "HSE06-D3(BJ)": 2.7, "rev-vdW-DF2": 2.64, "RPBE": 1.17, "ωB97M-V": 3.34}, "agreement": "The 4 methods with dispersion agree on the sign, and span 0.70 eV, or 21% of r²SCAN+rVV10's value. RPBE, without dispersion, has the same sign as r²SCAN+rVV10."}, {"quantity": "energy to take up the last ligand from another reagent", "definition": "[the surface with 2 Br on its Hf atom and 2 F fewer] + SiBr₄ → [the surface with 3 Br on its Hf atom and 3 F fewer] + SiFBr₃", "eV": {"r²SCAN+rVV10": 0.11, "HSE06-D3(BJ)": 0.1, "rev-vdW-DF2": 0.19, "RPBE": 0.47, "ωB97M-V": 0.1}, "agreement": "The 4 methods with dispersion agree on the sign, and span 0.09 eV, or 82% of r²SCAN+rVV10's value. RPBE, without dispersion, has the same sign as r²SCAN+rVV10."}, {"quantity": "energy of the whole removal from this site by that reagent", "definition": "[the starting surface] + 3 SiBr₄ → [the surface without its Hf atom and 4 F] + HfFBr₃ + 3 SiFBr₃", "eV": {"r²SCAN+rVV10": 2.56, "HSE06-D3(BJ)": 2.33, "rev-vdW-DF2": 1.91, "RPBE": 0.12, "ωB97M-V": 2.65}, "agreement": "The 4 methods with dispersion agree on the sign, and span 0.74 eV, or 29% of r²SCAN+rVV10's value. RPBE, without dispersion, has the same sign as r²SCAN+rVV10."}], "notes": ["In the search for the surface with 2 Br on its Hf atom and 2 F fewer, the learned potential met a form 0.21 eV below its own lowest, in which a ligand was no longer bonded to the reacting atom, and which DFT didn't calculate. That form was passed over, so the state may be metastable.", "In the search for the surface with 3 Br on its Hf atom and 3 F fewer, the learned potential met a form 0.57 eV below its own lowest, in which a ligand was no longer bonded to the reacting atom, and which DFT didn't calculate. That form was passed over, so the state may be metastable.", "With 3 Br, a ligand is mainly bonded to a neighbouring Hf atom."], "states": {"about": "All of these are r²SCAN+rVV10's, unless a key names another method. An atom's number is its place in the cell, and a bonded neighbour is any atom within about 1.3 times the sum of the covalent radii. A slab's gap and edges are those of the whole thin slab at its k-points, surface states and underside included, so they aren't the material's own. Where a molecule has no bound empty level, its LUMO is a state of its box. The dipole is the whole cell's, and is positive where its positive end is on top. Numbers differ from state to state. Positions are those of the reacting atom, its ligands and their bonded neighbours, or of the atoms around a vacancy, with the vacuum along +z.", "each": [{"state": "the starting surface", "formula": "Hf₃₂F₁₂₈", "bonded_neighbours_Å": {"Hf30": "F148 1.87, F128 2.01, F134 2.02, F117 2.02, F139 2.04, F109 2.11"}, "bonds_that_tie_it_to_the_surface_Å": {"Hf30": [2.01, 2.02, 2.02, 2.04, 2.11]}, "bader_charges_e": {"Hf30": 2.91}, "gap_eV": {"r²SCAN+rVV10": 6.05, "HSE06-D3(BJ)": 7.61}, "band_edges_from_the_vacuum_eV": {"r²SCAN+rVV10": {"highest_filled": -10.83, "lowest_empty": -4.78}, "HSE06-D3(BJ)": {"highest_filled": -11.99, "lowest_empty": -4.38}}, "dipole_e_Å": 0.0, "positions_Å": "Hf30 4.20 6.51 17.83; F109 5.38 6.00 16.17; F117 4.10 4.52 18.15; F128 5.95 7.34 18.35; F134 3.69 8.34 17.14; F139 2.76 6.08 16.46; F148 3.32 6.80 19.46"}, {"state": "the surface with 2 Br on its Hf atom and 2 F fewer", "formula": "Hf₃₂Br₂F₁₂₆", "other_starts_relaxed_by_dft_lie_higher_by_eV": [0.05, 0.14, 0.31, 0.32], "bonded_neighbours_Å": {"Hf30": "F134 2.10, F109 2.11, F128 2.14, F141 2.20, F117 2.21, Br160 2.47, Br159 2.56"}, "bonds_that_tie_it_to_the_surface_Å": {"Hf30": [2.1, 2.11, 2.14, 2.2, 2.21]}, "ligands'_bonds_to_metal_atoms_Å": ["Br: Br159–Hf30 2.56", "Br: Br160–Hf30 2.47"], "rise_from_its_starting_place_Å": 0.08, "bader_charges_e": {"Hf30": 2.69, "Br159": -0.59, "Br160": -0.53, "sum over the ligands": -1.12}, "gap_eV": {"r²SCAN+rVV10": 3.43, "HSE06-D3(BJ)": 4.38}, "dipole_e_Å": 0.01}, {"state": "the surface with 3 Br on its Hf atom and 3 F fewer", "formula": "Hf₃₂Br₃F₁₂₅", "other_starts_relaxed_by_dft_lie_higher_by_eV": [0.29, 0.37], "bonded_neighbours_Å": {"Hf30": "F133 2.08, F109 2.09, F116 2.16, F127 2.16, Br158 2.48, Br160 2.54, Br159 2.98"}, "bonds_that_tie_it_to_the_surface_Å": {"Hf30": [2.08, 2.09, 2.16, 2.16]}, "ligands'_bonds_to_metal_atoms_Å": ["Br: Br158–Hf30 2.48", "Br: Br159–Hf21 2.57, Br159–Hf30 2.98", "Br: Br160–Hf30 2.54"], "rise_from_its_starting_place_Å": 0.11, "bader_charges_e": {"Hf30": 2.64, "Br158": -0.54, "Br159": -0.6, "Br160": -0.58, "sum over the ligands": -1.71}, "gap_eV": {"r²SCAN+rVV10": 3.47, "HSE06-D3(BJ)": 4.44}, "band_edges_from_the_vacuum_eV": {"r²SCAN+rVV10": {"highest_filled": -8.18, "lowest_empty": -4.71}, "HSE06-D3(BJ)": {"highest_filled": -8.73, "lowest_empty": -4.29}}, "dipole_e_Å": 0.05, "positions_Å": "Hf21 7.81 8.72 17.85; Hf30 4.13 6.48 17.94; F109 2.83 5.99 16.39; F116 3.40 4.48 18.26; F127 5.35 6.10 16.20; F133 3.62 8.27 17.01; Br158 2.44 6.96 19.69; Br159 5.55 8.84 19.08; Br160 6.11 5.40 19.11"}, {"state": "HBr", "formula": "HBr", "bonded_neighbours_Å": {"H1": "Br2 1.42"}, "bader_charges_e": {"H1": 0.13, "Br2": -0.13}}, {"state": "HF", "formula": "HF", "bonded_neighbours_Å": {"H1": "F2 0.92"}, "bader_charges_e": {"H1": 0.72, "F2": -0.72}}, {"state": "the surface without its Hf atom and 4 F", "formula": "Hf₃₁F₁₂₄", "other_starts_relaxed_by_dft_lie_higher_by_eV": [0.05, 0.13, 0.31], "bonded_neighbours_Å": {"F136": "Hf30 1.91", "F115": "Hf24 1.88", "Hf21": "F126 1.88, F138 1.89, F108 2.01, F109 2.11, F125 2.13, F112 2.14", "Hf24": "F115 1.88, F140 1.89, F141 2.03, F116 2.07, F121 2.11, F130 2.13", "Hf29": "F143 1.86, F129 2.03, F123 2.05, F128 2.06, F127 2.06, F137 2.08", "Hf22": "F52 2.02, F50 2.03, F112 2.04, F53 2.04, F45 2.08, F118 2.08, F111 2.09", "F126": "Hf21 1.88", "Hf25": "F139 1.88, F131 1.91, F122 2.13, F141 2.14, F117 2.15, F114 2.16, F108 2.20"}, "gap_eV": {"r²SCAN+rVV10": 5.8, "HSE06-D3(BJ)": 7.39}, "dipole_e_Å": -0.1, "positions_Å": "Hf21 -1.84 -3.47 17.81; Hf22 -2.16 -6.42 15.01; Hf24 2.93 2.53 17.92; Hf25 -0.41 0.39 17.89; Hf29 2.57 10.26 16.90; F115 2.97 4.06 19.01; F126 -1.27 -4.56 19.22; F136 2.88 6.15 16.21"}, {"state": "HfFBr₃", "formula": "HfBr₃F", "bonded_neighbours_Å": {"Hf1": "F2 1.87, Br4 2.45, Br3 2.45, Br5 2.45"}, "bader_charges_e": {"Hf1": 2.38, "F2": -0.67, "Br3": -0.57, "Br4": -0.57, "Br5": -0.57}, "homo_lumo_gap_eV": {"r²SCAN+rVV10": 5.25, "HSE06-D3(BJ)": 6.05}, "positions_Å": "Hf1 8.45 8.46 7.98; F2 8.55 9.75 6.63; Br3 8.26 6.25 6.92; Br4 10.50 8.60 9.33; Br5 6.48 8.92 9.36"}, {"state": "HfF₄", "formula": "HfF₄", "bonded_neighbours_Å": {"Hf1": "F5 1.89, F2 1.89, F4 1.89, F3 1.89"}, "bader_charges_e": {"Hf1": 2.78, "F5": -0.69}}, {"state": "SiBr₄", "formula": "SiBr₄", "bonded_neighbours_Å": {"Si1": "Br4 2.19, Br3 2.19, Br5 2.19, Br2 2.19"}, "bader_charges_e": {"Si1": 2.72, "Br5": -0.68}}, {"state": "SiFBr₃", "formula": "SiBr₃F", "bonded_neighbours_Å": {"Si1": "F2 1.58, Br3 2.18, Br4 2.18, Br5 2.18"}, "bader_charges_e": {"Si1": 2.94, "F2": -0.86, "Br5": -0.69}}]}, "run_times": ["r²SCAN+rVV10 relaxation in our DFT code, with the learned potential PET-MAD choosing the steps, 17 runs (155 to 160 atoms): 59 to 289 s each on 16 vCPUs (AMD EPYC, Intel Xeon).", "r²SCAN+rVV10 single point in our DFT code, with a search for lower electronic states, 17 runs (155 to 160 atoms): 144 to 628 s each on 16 vCPUs (AMD EPYC, AMD EPYC 9755, Intel Xeon).", "search for low forms with the learned potential PET-MAD and D3(BJ), 7 runs (155 to 160 atoms): 1,470 to 5,680 s each on 16 vCPUs (AMD EPYC, Intel Xeon).", "search for low forms with the learned potential PET-MAD and D3(BJ), 3 runs (155 to 160 atoms): 2,916 to 3,122 s each on 32 vCPUs (AMD EPYC).", "rev-vdW-DF2 single point in our DFT code, with a search for lower electronic states, 5 runs (155 to 160 atoms): 68 to 268 s each on 16 vCPUs (AMD EPYC, Intel Xeon).", "RPBE single point in our DFT code, with a search for lower electronic states, 5 runs (155 to 160 atoms): 55 to 104 s each on 16 vCPUs (AMD EPYC).", "HSE06-D3(BJ) single point in our DFT code, with a search for lower electronic states, 2 runs (155 to 160 atoms): 26 to 29 s each on one H200.", "ωB97M-V single point in our DFT code, with a search for lower electronic states, 2 runs (155 to 160 atoms): 72 to 75 s each on one H200.", "HSE06-D3(BJ) single point in our DFT code, with a search for lower electronic states, 2 runs (160 atoms): 1,983 to 2,260 s each on 16 vCPUs (AMD EPYC 9755, Intel Xeon).", "a run of our DFT code that needed more memory, 2 runs (160 atoms): 1,596 to 2,742 s each on 16 vCPUs (AMD EPYC, Intel Xeon).", "ωB97M-V single point in our DFT code, with a search for lower electronic states, 2 runs (160 atoms): 3,280 to 5,083 s each on 32 vCPUs (AMD EPYC 9755, Intel Xeon).", "search for a molecule's low forms with the learned potential OrbMol-v2, 6 runs (2 to 5 atoms): 9 to 16 s each on 8 vCPUs (AMD EPYC, Intel Xeon).", "r²SCAN+rVV10 relaxation of a molecule in our DFT code, with the learned potential OrbMol-v2 choosing the steps, 6 runs (2 to 5 atoms): 12 to 49 s each on 16 vCPUs (AMD EPYC, Intel Xeon).", "r²SCAN+rVV10 single point of a molecule in our DFT code, with a search for lower electronic states, 6 runs (2 to 5 atoms): 32 to 57 s each on 8 vCPUs (AMD EPYC).", "rev-vdW-DF2 single point of a molecule in our DFT code, with a search for lower electronic states, 6 runs (2 to 5 atoms): 18 to 77 s each on 8 vCPUs (AMD EPYC, Intel Xeon).", "RPBE single point of a molecule in our DFT code, with a search for lower electronic states, 6 runs (2 to 5 atoms): 9 to 41 s each on 8 vCPUs (AMD EPYC, Intel Xeon).", "HSE06-D3(BJ) single point of a molecule in our DFT code, with a search for lower electronic states, 2 runs (2 atoms): 19 to 21 s each on 8 vCPUs (AMD EPYC).", "ωB97M-V single point of a molecule in our DFT code, with a search for lower electronic states, 2 runs (2 atoms): 59 to 66 s each on 8 vCPUs (AMD EPYC).", "HSE06-D3(BJ) single point in our DFT code, with a search for lower electronic states (155 atoms): 26 s on one H100.", "ωB97M-V single point in our DFT code, with a search for lower electronic states (155 atoms): 77 s on one H100.", "HSE06-D3(BJ) single point of a molecule in our DFT code, with a search for lower electronic states (5 atoms): 34 s on 16 vCPUs (AMD EPYC).", "ωB97M-V single point of a molecule in our DFT code, with a search for lower electronic states (5 atoms): 191 s on 16 vCPUs (Intel Xeon).", "HSE06-D3(BJ) single point of a molecule in our DFT code, with a search for lower electronic states, 3 runs (5 atoms): 11 s each on one H200.", "ωB97M-V single point of a molecule in our DFT code, with a search for lower electronic states, 2 runs (5 atoms): 17 s each on one H100.", "ωB97M-V single point of a molecule in our DFT code, with a search for lower electronic states (5 atoms): 17 s on one H200.", "r²SCAN+rVV10 single point of the bulk crystal in our DFT code, with a search for lower electronic states (30 atoms): 32 s on 16 vCPUs (AMD EPYC).", "rev-vdW-DF2 single point of the bulk crystal in our DFT code, with a search for lower electronic states (30 atoms): 13 s on 16 vCPUs (AMD EPYC).", "RPBE single point of the bulk crystal in our DFT code, with a search for lower electronic states (30 atoms): 12 s on 16 vCPUs (AMD EPYC).", "HSE06-D3(BJ) single point of the bulk crystal in our DFT code, with a search for lower electronic states (30 atoms): 26 s on one H200.", "ωB97M-V single point of the bulk crystal in our DFT code, with a search for lower electronic states (30 atoms): 43 s on one H200."]}